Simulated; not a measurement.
{"formula": "BaSrCoWO6", "space_group": "R3m", "property": "lattice thermal conductivity", "of": {"temperature_K": 300}, "method": {"name": "harmonic phonons by finite displacements in r²SCAN+U", "program": "Our DFT code for the forces and phonopy 4.13 for the interpolation, with our own scripts for the force constants and sums", "known_error": "In our tests of r²SCAN, 11 of 136 crystals with a measured structure had an imaginary mode, and in 7 crystals whose lowest mode was at 20i to 73i cm⁻¹, VASP's lay within 9 cm⁻¹ of it."}, "notes": ["Its magnetic state has less symmetry than its space group, as has any distortion that comes with it, which can split modes, and where it makes two kinds of one named point, the softer is listed.", "The values leave out spin–orbit coupling.", "The remaining notes are on the crystal's structure and ground state.", "In our tests on oxides, the gap in r²SCAN with a U missed measured ones by 0.5 eV on average, and was about as often too wide as too narrow.", "r²SCAN+U can choose the wrong magnetic order, or give one to a crystal that really has none.", "With a U, an order of the d orbitals can distort a crystal far more than it really does."], "caution": "Some of these results are doubtful; see the notes after them.", "values": {"conductivity_W_per_m_K": null}, "structure": {"cell": {"a": 5.68, "c": 13.939}, "sites": [["Ba", "3a", 0, 0, 0], ["Sr", "3a", 0, 0, 0.4983], ["Co", "3a", 0, 0, 0.7494], ["W", "3a", 0, 0, 0.2495], ["O", "9b", 0.1591, 0.8409, 0.3295], ["O", "9b", 0.1741, 0.8259, 0.8365]], "relaxed_in": "r²SCAN+U (U = 2.3 eV on Co and 3 eV on W)", "starting_structure": "a calculated one from the Materials Project"}, "ground_state": {"method": "r²SCAN+U", "program": "our DFT code", "energy_above_hull_meV_per_atom": 12, "magnetic_order": "antiferromagnetic"}, "notes_on_the_results": {"notes": ["No conductivity was calculated, since the Boltzmann equation needs every phonon to be real.", "There are imaginary modes at 1 of the 6 wavevectors that were calculated. The lowest calculated mode is 59i cm⁻¹ at Γ. It has 100% of its kinetic energy on O. O moves furthest. So the crystal would distort at 0 K, unless zero-point motion prevents it. Heat can make such a structure stable, which harmonic phonons can't show.", "Its d or f orbitals are ordered, and how its modes split depends on which of their states the search found.", "The remaining notes are on the crystal's structure and ground state.", "The crystal's structure is within 0.1 Å of space group F-43m.", "The crystal's relaxation began in space group F-43m with 10 atoms in the primitive cell, and didn't keep that symmetry."]}, "run_times": {"this_property": ["Our DFT code, r²SCAN+U single point, 158 runs (spin-polarised): from 21 s (20 atoms, 64 k-points) to 3.9 min (40 atoms, 32 k-points) on 16 vCPUs, summing to 2.6 h.", "Our DFT code, PBEsol+U single point, 4 runs (20 atoms, spin-polarised): from 12 s (24 k-points, light settings) to 30 s (32 k-points) on 4 vCPUs, summing to 81 s.", "Our DFT code, PBEsol+U single point (20 atoms, 160 k-points, spin-polarised): 22 s on 16 vCPUs (AMD EPYC).", "Our DFT code, PBEsol+U search for the lowest filling of the orbitals, 2 runs (20 atoms, 15 k-points, spin-polarised, light settings): 21 to 79 s each on 4 vCPUs.", "Our DFT code, PBEsol+U relaxation (20 atoms, 32 k-points, spin-polarised, 8 steps): 21 s on 16 vCPUs (AMD EPYC).", "Our DFT code, PBEsol+U single point with band energies, 3 runs (20 atoms, 160 k-points, spin-polarised): from 20 s (bands at 10 k-points) to 34 s (bands at 90 k-points) on 16 vCPUs (AMD EPYC), summing to 86 s.", "Our DFT code, PBEsol+U DFPT permittivity and Born charges with their ground state (20 atoms, 64 k-points, 64-point k-mesh for the field's response in a reduced basis, spin-polarised): 4.0 min on 16 vCPUs (AMD EPYC).", "phonopy, phonon spectrum and thermal properties from given force constants (10 atoms): 3 s on 4 vCPUs (AMD EPYC).", "phonopy, phonon density of states from given force constants (10 atoms): 2 s on 4 vCPUs (AMD EPYC).", "Together these used 44 vCPU-hours."]}}